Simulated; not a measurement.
{"formula": "TaNb12Rh3", "space_group": "Pmmm", "property": "electric field gradients and quadrupole couplings", "method": {"name": "r²SCAN", "program": "dft", "known_error": "In our tests on 74 crystals, 83 quadrupole couplings of various elements lay typically 10% from the measured ones, and within 25% four times in five, though small ones can be far off."}, "notes": ["The gradients are for atoms at rest. Vzz is the tensor's principal value of largest size. A coupling is the size of eQVzz/h, for the isotope's tabulated quadrupole moment Q (Stone, IAEA, INDC(NDS)-0833, 2021). A site's number counts its element's sites in the structure's order.", "Spin–orbit coupling is left out, which can move the gradients at and beside Ta. In our tests it moved some heavy elements' by next to nothing, and Bi's in Bi₂Se₃ by over half."], "caution": "Some of these results are doubtful; see the notes after them.", "values": {"sites": {"Ta": {"Vzz_1e21_V_per_m2": 3.49, "asymmetry": 0.9, "isotope": "181Ta", "quadrupole_coupling_size_MHz": 267, "highest_NQR_line_MHz": 52.3}, "Nb1": {"Vzz_1e21_V_per_m2": 14.7, "asymmetry": 0.12, "Vzz_axis": "along b (towards a neighbouring Nb)", "isotope": "93Nb", "quadrupole_coupling_size_MHz": 114, "highest_NQR_line_MHz": 18.9}, "Nb2": {"Vzz_1e21_V_per_m2": 8.12, "asymmetry": 0.04, "Vzz_axis": "along b (towards a neighbouring Nb)", "isotope": "93Nb", "quadrupole_coupling_size_MHz": 62.8, "highest_NQR_line_MHz": 10.5}, "Nb3": {"Vzz_1e21_V_per_m2": 8.6, "asymmetry": 0.12, "Vzz_axis": "along c (towards a neighbouring Nb)", "isotope": "93Nb", "quadrupole_coupling_size_MHz": 66.6, "highest_NQR_line_MHz": 11.1}, "Nb4": {"Vzz_1e21_V_per_m2": 12.4, "asymmetry": 0.07, "Vzz_axis": "along c (towards a neighbouring Nb)", "isotope": "93Nb", "quadrupole_coupling_size_MHz": 95.6, "highest_NQR_line_MHz": 15.9}, "Nb5": {"Vzz_1e21_V_per_m2": 10.3, "asymmetry": 0.05, "Vzz_axis": "along a (towards a neighbouring Nb)", "isotope": "93Nb", "quadrupole_coupling_size_MHz": 79.6, "highest_NQR_line_MHz": 13.3}, "Rh1": {"Vzz_1e21_V_per_m2": 1.3, "asymmetry": 0.75}, "Rh2": {"Vzz_1e21_V_per_m2": -0.48, "asymmetry": 0.56}}}, "structure": {"cell": {"a": 5.179, "b": 5.169, "c": 10.388}, "sites": [["Ta", "1a", 0, 0, 0], ["Nb", "2o", 0.5, 0.2531, 0], ["Nb", "2p", 0.5, 0.2502, 0.5], ["Nb", "2r", 0, 0.5, 0.1312], ["Nb", "2r", 0, 0.5, 0.3795], ["Nb", "4w", 0.2507, 0, 0.2517], ["Rh", "1c", 0, 0, 0.5], ["Rh", "2t", 0.5, 0.5, 0.2527]], "relaxed_in": "r²SCAN", "starting_structure": "a guess, made by putting other elements into another crystal's structure, and relaxing or resizing it with learned potentials"}, "ground_state": {"method": "r²SCAN", "program": "dft", "energy_above_hull_meV_per_atom": 16, "magnetic_order": "none"}, "notes_on_the_results": {"notes": ["By Löwdin's projections, Nb1's d orbitals hold 4.33 electrons, and dxy + dx²−y² − (dxz + dyz)/2 − dz² is −0.28, with z along the axis of Vzz; Nb4's d orbitals hold 4.30 electrons, and dxy + dx²−y² − (dxz + dyz)/2 − dz² is −0.44, with z along the axis of Vzz; Nb5's d orbitals hold 4.30 electrons, and dxy + dx²−y² − (dxz + dyz)/2 − dz² is −0.34, with z along the axis of Vzz. These counts move charge from anions to cations, so they compare only between sites with like neighbours, and to about 0.03 electron. A positive imbalance makes Vzz more positive, but uneven p orbitals, which aren't counted, often outweigh it.", "At Ta, Rh1 and Rh2, a coarser mesh of k-points may change the gradient by up to a quarter, or by 0.04 × 10²¹ V/m² where it is small.", "Where the asymmetry is near 1, Vzz's sign and axis say little."]}, "run_times": {"this_property": ["r²SCAN single point with electric field gradients, 2 runs (16 atoms): 15 s (320 k-points) and 22 s (648 k-points) on 16 vCPUs (AMD EPYC).", "r²SCAN single point (16 atoms, 320 k-points): 20 s on 16 vCPUs (AMD EPYC).", "Together these used 15 vCPU-minutes."]}}